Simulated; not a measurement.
{"formula": "Ni2PdO4", "space_group": "Cmmm", "property": "Raman spectrum", "method": {"name": "harmonic modes at Γ, from force constants by displacements in r²SCAN+U, and Raman tensors by perturbation theory in PBEsol, with Placzek's formula for a powder's areas at 532 nm and 300 K, off resonance", "program": "The DFT code, with our own scripts for the modes, their symmetries and their areas", "known_error": "In our tests on 11 magnets with a gap, ten of them with a U, half of 62 measured Raman lines were met within 1.2%, and nine in ten within 3.8%."}, "notes": ["Strongest means of largest area. Widths aren't calculated, and a narrow line may stand taller.", "At third order the DFT code takes a magnet only in a GGA without a U, whose gap is usually far too narrow, and the response may then be several times too large. So the lines' areas, the permittivity and any longitudinal frequency are unsettled, and nothing that rests on them counts as a value.", "Only a few kinds of bond are examined in naming a mode's motion, so it may also stretch others.", "Scattering by magnons is left out.", "The remaining notes are on the crystal's structure and ground state.", "In our tests on oxides of divalent Mn or Ni, the gap in r²SCAN with a U was mostly too narrow, by up to 1.8 eV.", "r²SCAN+U can choose the wrong magnetic order, or give one to a crystal that really has none."], "caution": "Some of these results are doubtful; see the notes after them.", "values": {"lines_allowed_by_symmetry": 6, "strongest_line_cm-1": null, "strongest_line_percent_of_area": null, "strongest_line_efficiency_1e-9_per_cm_per_sr": null, "total_efficiency_1e-9_per_cm_per_sr": null, "lines": [{"frequency_cm-1": 289, "symmetry": "B1g", "area_percent_of_strongest": null, "kinetic_energy_and_motion": "O 100%; stretches Ni–O"}, {"frequency_cm-1": 317, "symmetry": "B3g", "area_percent_of_strongest": null, "kinetic_energy_and_motion": "O 100%; stretches Ni–O"}, {"frequency_cm-1": 517, "symmetry": "B1g", "area_percent_of_strongest": null, "kinetic_energy_and_motion": "O 100%; stretches Ni–O"}, {"frequency_cm-1": 526, "symmetry": "Ag", "area_percent_of_strongest": null, "kinetic_energy_and_motion": "O 100%; stretches Pd–O"}, {"frequency_cm-1": 529, "symmetry": "B2g", "area_percent_of_strongest": null, "kinetic_energy_and_motion": "O 100%; stretches Pd–O"}, {"frequency_cm-1": 568, "symmetry": "Ag", "area_percent_of_strongest": null, "kinetic_energy_and_motion": "O 100%; stretches Pd–O"}], "optical_modes_by_where_symmetry_allows_them": {"Raman": "2Ag + 2B1g + B2g + B3g", "infrared": "3B1u + 4B2u + 4B3u", "neither Raman nor infrared": "Au"}, "mean_electronic_permittivity_in_PBEsol": null}, "structure": {"cell": {"a": 5.885, "b": 8.462, "c": 2.998}, "sites": [["Ni", "4e", 0.25, 0.25, 0], ["Pd", "2c", 0.5, 0, 0.5], ["O", "4g", 0.2756, 0, 0], ["O", "4j", 0, 0.2643, 0.5]], "relaxed_in": "r²SCAN+U (U = 2.4 eV on Ni)", "starting_structure": "a calculated one from the Alexandria database"}, "ground_state": {"method": "r²SCAN+U", "program": "dft", "energy_above_hull_meV_per_atom": 13, "magnetic_order": "antiferromagnetic"}, "notes_on_the_results": {"notes": ["By the unsettled areas, the line of largest area, at 568 cm⁻¹ and of symmetry Ag, has an efficiency of 12241 × 10⁻⁹ per cm and steradian, and 86% of the area of all the lines. Together, they have 14303 × 10⁻⁹ per cm and steradian.", "In the vibration at 568 cm⁻¹, with the largest move of an atom taken as 0.1 Å, the first-order changes of length include +0.06 to +0.10 Å for Pd–O (1.99 to 2.00 Å long).", "For the three strongest lines by the unsettled areas, the sites with at least 15% of the kinetic energy are: O2 (56%) and O1 (44%) in the Ag line at 568 cm⁻¹; O1 (56%) and O2 (44%) in the Ag line at 526 cm⁻¹; O2 (100%) in the B3g line at 317 cm⁻¹. An element's sites are numbered in the structure's order.", "With a least direct gap of only 0.81 eV in PBEsol, the Raman strengths are rough, and in our test a gap of 1.2 eV gave ZnO the wrong strongest line. They grow fast as a gap narrows, so any error in the gap shows in them, and a laser of 2.33 eV that is near the real gap, or above it, gives other strengths, by resonance.", "A separate calculation of its harmonic spectrum, by frozen waves, found no imaginary mode at its own wavevectors."]}, "run_times": {"this_property": ["r²SCAN+U finite-difference Γ-point phonons with their ground state (7 atoms, 224 k-points, spin-polarised): 44 s on 16 vCPUs (AMD EPYC).", "PBEsol single point, 2 runs (7 atoms, spin-polarised): 10 s (120 k-points) and 23 s (540 k-points) on 4 vCPUs (Intel Xeon).", "PBEsol DFPT Raman tensors and χ⁽²⁾ with their ground state (7 atoms, 200 k-points, 1,600-point non-uniform k-mesh for the field's response in a reduced basis, spin-polarised): 47 min on 16 vCPUs (Intel Xeon).", "PBEsol single point with band energies (7 atoms, 540 k-points, bands at 446 k-points, spin-polarised): 20 s on 16 vCPUs (Intel Xeon).", "PBEsol single point with band energies, 2 runs (7 atoms, 540 k-points, spin-polarised): 24 s (bands at 43 k-points) and 24 s (bands at 37 k-points) on 4 vCPUs (Intel Xeon).", "Together these used 13 vCPU-hours."]}}